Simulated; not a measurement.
{"formula": "Na2PaMoO6", "space_group": "C2/m", "property": "relaxed structure and formation energy", "method": {"name": "r²SCAN", "program": "dft", "known_error": "On compounds of Pa to Cm in our tests, with or without rVV10, it missed over 50 measured formation enthalpies by 0.07 to 0.08 eV per atom and 147 volumes by 2.2% on average. Its competing phases and elements may have used any of our builds. Put on one zero, their energies agreed within 0.13 meV per atom in nine of ten, but about one magnetic run in fifty ended in another state."}, "notes": ["A learned potential took the relaxation's first steps, and DFT finished it. No distortion of lower symmetry was looked for, except any that an order of spins or orbitals brings, so the crystal may be unstable against one.", "The values with spin–orbit coupling rest on a further run, with no atom moved and the spins started along c. All the others leave it out. With Pa to Cm we haven't tested the coupling's effect on the formation energy against measurement, and it can differ much between functionals and between programs.", "The hull is built from a list of measured and predicted phases of these elements, in the same method. Most of those were relaxed by a learned potential and then loosely by DFT, which in a few left the potential's cell as it was.", "In our tests the cohesive energies of 22 transition metals missed by 0.4 eV per atom on average, and a compound carries its elements' errors in proportion.", "In our tests the cohesive energies of Th to Cm missed by up to 1 eV per atom.", "A label such as O1 counts that element's sites, in the structure's order.", "The formation energy is relative to bcc Na, tetragonal Pa, bcc Mo and O₂ molecules.", "Our list of phases has no other structure of this formula, so none was compared.", "Few compounds of Pa have been made, so a missing competing phase is likelier than usual.", "Protactinium has no stable isotope, so this crystal is radioactive.", "Its gap is called direct or indirect in the zone of the magnetic cell, which is twice as large as the crystal's primitive cell and folds its bands.", "r²SCAN can choose the wrong magnetic order, or give one to a crystal that really has none."], "caution": "Some of these results are doubtful; see the notes after them.", "structure": {"cell": {"a": 9.78, "b": 5.793, "c": 5.642, "beta": 125.21}, "sites": [["Na", "4i", 0.2521, 0, 0.7767], ["Pa", "2a", 0, 0, 0], ["Mo", "2d", 0, 0.5, 0.5], ["O", "4i", 0.2742, 0, 0.3772], ["O", "8j", 0.055, 0.257, 0.7965]], "relaxed_in": "r²SCAN", "before_relaxation": {"source": "a calculated one from the Alexandria database", "space_group": "C2/m", "cell": {"a": 9.89, "b": 5.872, "c": 5.717, "beta": 125.15}, "sites": [["Na", "4i", 0.2523, 0, 0.7756], ["Pa", "2a", 0, 0, 0], ["Mo", "2d", 0, 0.5, 0.5], ["O", "4i", 0.2718, 0, 0.3718], ["O", "8j", 0.0531, 0.2553, 0.7969]]}}, "values": {"formation_energy_eV_per_atom": -2.673, "energy_above_hull_meV_per_atom": 116, "cohesive_energy_eV_per_atom": 5.79, "band_gap_eV": 0.46, "gap_is_direct": false, "least_direct_gap_eV": 0.56, "density_g_per_cm3": 5.96, "volume_Å3_per_atom": 13.06, "magnetic_order": "antiferromagnetic", "kind_of_order_is_decided_in_this_method": true, "net_moment_μB_per_formula_unit": 0.0, "formation_energy_with_spin_orbit_eV_per_atom": -2.685, "band_gap_with_spin_orbit_eV": 0.44, "dimensions_of_bonding": 3, "is_polar": false, "nearest_neighbours_Å": {"Mo–O": 1.89, "Pa–O": 2.13, "Na–O": 2.39}, "neighbours": {"Na": "7 O (5 at 2.39 to 2.49 and 2 at 2.99 Å) [5 more O at 3.22 to 3.27 Å]", "Pa": "6 O (4 at 2.13 and 2 at 2.27 Å) [PaO₆ octahedron]", "Mo": "6 O (2 at 1.89 and 4 at 2.01 Å) [MoO₆ octahedron]", "O1": "1 Mo at 1.89 Å, 1 Pa at 2.27 Å and 3 Na (1 at 2.39 and 2 at 2.99 Å)", "O2": "1 Mo at 2.01 Å, 1 Pa at 2.13 Å and 2 Na at 2.47 and 2.49 Å"}, "shortest_distances_of_other_pairs_Å": {"Na–Mo": 3.33, "Na–Pa": 3.35, "Na–Na": 3.85, "Pa–Mo": 4.0}, "lowest_mixture_of_other_formulas": [{"formula": "Na2MoO4", "space_group": "Fd-3m", "share_of_atoms": 0.583, "formation_energy_eV_per_atom": -2.239, "structure_is_from": "the Materials Project"}, {"formula": "NaPa3O8", "space_group": "C2/m", "share_of_atoms": 0.4, "formation_energy_eV_per_atom": -3.708, "structure_is_from": "our own calculations"}, {"formula": "Mo", "share_of_atoms": 0.017}], "energy_above_that_mixture_meV_per_atom": 116}, "notes_on_the_results": {"notes": ["Through its 7 O, Na shares edges with 4 Na, 3 Pa and 3 Mo, and corners with 2 Na, 1 Pa and 1 Mo. Through its 6 O, Pa shares edges with 6 Na, and corners with 2 Na and 6 Mo. Through its 6 O, Mo shares edges with 6 Na, and corners with 2 Na and 6 Pa.", "Spin–orbit coupling changes the gap by at most a third, and on average narrows the direct gaps by under a third of the least one, so the bands are taken not to be inverted by it.", "Without a U, the gap in r²SCAN of a compound with moments on an open d shell can be several times too narrow."]}, "run_times": {"relaxation_and_ground_state": ["The learned potential PET-MAD, first guess at the structure, which DFT may not use (10 atoms): 9 s on 4 vCPUs (AMD EPYC).", "r²SCAN single point, 4 runs (10 atoms): from 6 s (192 k-points, light settings) to 10 s (6×6×6 k-mesh, spin-polarised, light settings) on 4 vCPUs, summing to 35 s.", "r²SCAN single point, 9 runs (spin-polarised): from 12 s (20 atoms, 108 k-points, light settings) to 42 s (20 atoms, 360 k-points) on 16 vCPUs, summing to 3.0 min.", "r²SCAN relaxation, 2 runs (spin-polarised): 27 s (20 atoms, 72 k-points, 5 steps) and 29 s (10 atoms, 300 k-points, 9 steps) on 16 vCPUs (Intel Xeon).", "r²SCAN single point with band energies, 3 runs (20 atoms, spin-polarised): from 15 s (60 k-points, bands at 13 k-points) to 2.0 min (360 k-points, bands at 73 k-points) on 16 vCPUs (Intel Xeon), summing to 4.1 min.", "r²SCAN+SOC single point with band energies, 2 runs (20 atoms, 60 k-points): 59 s (with a search for the band edges over many further k-points) and 78 s (bands at 13 k-points) on 16 vCPUs (Intel Xeon).", "Together these used 2.8 vCPU-hours."]}}